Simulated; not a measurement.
{"formula": "SrMg3In4", "space_group": "P4/mmm", "property": "Bader charges", "method": {"name": "r²SCAN, with Bader's analysis of the density", "program": "our DFT code", "known_error": "In our tests on over 100 crystals, our DFT code's and VASP's mean charges of an element differed by 0.01 e in the median, and by about 0.3 e at most, in perchlorates, where our DFT code's match a calculation with all the electrons."}, "notes": ["Sites are numbered by element in the order of the structure's list, and are given only where an element's atoms differ by 0.05 e or more.", "A Bader charge is not an oxidation state: in a salt it's usually smaller, and in an alloy it also counts how the atoms share the space.", "Our own script averages the atoms' charges, and gives any maximum of the density on a bond between two like atoms of a non-metal or metalloid to those atoms.", "Electrons between the atoms, as in an electride, count as an atom's unless the density has a maximum there."], "structure": {"cell": {"a": 5.05, "c": 7.907}, "sites": [["Sr", "1a", 0, 0, 0], ["Mg", "1b", 0, 0, 0.5], ["Mg", "1c", 0.5, 0.5, 0], ["Mg", "1d", 0.5, 0.5, 0.5], ["In", "4i", 0, 0.5, 0.2771]], "relaxed_in": "r²SCAN", "starting_structure": "a calculated one from the Alexandria database"}, "values": {"mean_charges_e": {"Sr": 1.23, "Mg": 1.35, "In": -1.32}, "charges_of_unlike_sites_e": {"Mg1": 1.48, "Mg2": 1.13, "Mg3": 1.43}, "mean_basin_volumes_Å3": {"Sr": 19.7, "Mg": 9.5, "In": 38.4}}, "ground_state": {"method": "r²SCAN", "program": "our DFT code", "energy_above_hull_meV_per_atom": 88, "magnetic_order": "none"}, "notes_on_the_results": {"notes": ["The remaining notes are on the crystal's structure and ground state.", "The crystal's relaxation began in space group Pmma with 16 atoms in the primitive cell, and ended within 0.03 Å of the higher symmetry of space group P4/mmm."]}, "run_times": {"this_property": ["Our DFT code, r²SCAN single point with Bader charges (8 atoms, 490 k-points): 24 s on 4 vCPUs (Intel Xeon)."]}}